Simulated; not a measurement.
{"film": "amorphous In–Zn oxide (In:Zn = 1:1)", "defect": "an added H₂ molecule", "series": "H₂ molecules in amorphous In–Zn oxide (In:Zn = 1:1), from site to site", "method": "Plane-wave PAW DFT in our DFT code, at the one k-point (¼, ¼, ¼) and at the film's own fixed lattice. r²SCAN found the structures, with the middle of a smooth cutoff at 330 eV in the searches and then at 540 eV. HSE06, DD-PBE0 and HISS are single points at those structures, at 510 eV. DD-PBE0 has 1/ε∞ = 0.248 of exact exchange, by the film's calculated ε∞, and HISS is a double range-separated hybrid. An even number of electrons was relaxed without spin, and then tested for a lower magnetic state in r²SCAN, but in the hybrids only at saddles with a narrow gap. \"HSE06, relaxed\" is no single point, but has each structure converged again in HSE06. At each charge DFT relaxed starting structures about the site, and for a full shell that stayed there a learned potential proposed more. The lowest form at the site was taken, which needn't be the lowest in the cell. Where hops were searched, it then settled, step by step, into any lower minimum that it reaches with its electrons kept, either over less than 0.2 eV or, if that minimum is no hop away, by a way no higher than its lowest hop. Values are for the settled form unless they say otherwise. Only intact H₂ was searched, and a split pair may lie lower. Its turning is treated as a harmonic vibration, which is crude in a wide void. A formation energy has the Fermi level at the conduction edge, counts O from ½O₂ and H from ½H₂ at rest, and has Kumagai and Oba's correction for a charge's images. A level (q/q′) is the Fermi level at which those charges tie. Levels are counted from the same method's conduction edge in the perfect cell, with its atoms at rest, so a negative one is in the gap and a positive one in the band. That edge is at Γ, from a 2×2×2 mesh. Electrons that spread over more than a quarter of the atoms are the band's, and give no value. Atoms' shares and charges, lengths and harmonic wavenumbers are r²SCAN's. A free energy adds the ideal gas and three modes for each atom that comes or goes, and no other change in the film's vibrations or edges. To see whether the glass itself had relaxed, each full shell's form was undone, with any missing O put back in the best of up to 25 holes. A form one hop away wasn't, and may include such a gain. It's the end of one of the lowest few hops, and others may end lower. In, Ga and Zn count as bonded to O within 2.65, 2.35 and 2.5 Å, and to H within 2.45, 2.2 and 2.25. A bond to O is broken or made if it passes that by 0.15 Å on both sides. Coordinates are in Å from the O, the vacant site, the H or the middle of two H.", "film's_making": "The film is modelled by 7 cubic, periodic and stoichiometric cells of 162 atoms, with no surface and no hydrogen of their own. A learned potential cooled each from a melt, at 10 K/ps from 1,900 to 700 K, at no pressure. 5 more of this film's cells were dropped for beginning to crystallise. r²SCAN relaxed the cells to zero pressure, though a cube keeps a shear stress of about 1 GPa, and aged them: it put a vacancy (neutral, and +2) or a proton at each O, or a hydride beside each metal atom, relaxed, undid that and relaxed again, and kept any form that was over 0.04 eV lower with no O–O or metal–metal bond. A wider search can still find lower ones. A sputtered or ALD film isn't made so, and its structure may differ.", "known_errors": "At 34 sites r²SCAN's search was repeated with twice the effort and another seed. Of their 60 forms, 49 kept their energy within 0.05 eV. Seven came out lower, by up to 0.4 eV (about 30% of r²SCAN's gap), and four higher, by up to 0.75. Forms in five compositions were relaxed again in cells eight times as large, in r²SCAN at the lower cutoff and with no new search. Some bare vacancies then gave their electrons to the band, and fell by 0.4 to 1.5 eV (30% of r²SCAN's gap or more), so the small cell can hold forms that a film wouldn't. They were all three neutral ones whose filled level lay within 0.3 eV of the conduction edge, three of 13 from there to 0.7, and seven of nine at +1 within 0.6, but none of 13 deeper forms. With electrons kept at the defect, 39 levels moved by 0.05 eV (root mean square; 4% of that gap), and 81 formation energies by 0.06, but 20 others, in which more than five atoms move over 0.5 Å, by 0.18 (15%). At the same structures, 16 r²SCAN levels differed in VASP by 0.04 eV, and 40 formation energies by 0.07 (root mean squares; 3 and 5% of the gap). From each method's conduction edge, 29 levels lay on average 0.57 eV higher in r²SCAN than in the RPA with G₀W₀'s edge, and 0.40 higher in HSE06 (19 and 14% of G₀W₀'s gap). DD-PBE0's and HISS's differed from the RPA's by 2 and 5% of it (root mean squares), though their gaps are 17% wider.", "lab_check": "We found no measured energy of H₂ in such a film, so that is unchecked. In crystalline ZnO, r²SCAN's harmonic H–H stretch was 1.4% under the one that measured lines imply.", "cell": {"atoms": "In36 Zn36 O90", "side_Å": 12.68, "film's_density_g/cm³": 6.32}, "site": "cell 3, site 82, an O that was chosen beside its cell's widest void", "cell's_gap_eV": {"r²SCAN": 0.83, "HSE06": 1.87, "DD-PBE0": 2.53, "HISS": 2.76, "HSE06, relaxed": 1.94}, "charges": [{"charge": "0", "starting_structures": "33, of which 6 went to another place or bonding", "hydrogen_is": "H₂", "hydrogen": [{"nearest_O_Å": 2.099, "other_H_Å": 0.756, "Bader_charge_e": 0.05}, {"nearest_O_Å": 2.391, "other_H_Å": 0.756, "Bader_charge_e": -0.08}], "from_the_chosen_site_Å": 2.39, "film's_change": {"furthest_move": "O by 0.09 Å"}, "atoms_within_3.5_Å_xyz": "H 0.29 -0.18 0.18; H -0.29 0.18 -0.18; Zn 1.50 0.23 -1.86; O 2.17 -0.54 1.02; O -0.36 -2.23 1.13; Zn -2.16 -1.41 0.20; In -1.04 1.35 1.94; O -1.49 2.23 -0.01; O -0.27 0.26 -2.70; O 1.55 2.01 -1.02; Zn 0.48 -2.63 -0.61; Zn -1.29 1.67 -1.86; Zn 2.47 1.34 0.66; O 0.88 2.22 1.77; O -2.43 -0.22 1.71; O 2.01 -1.73 -1.41; O -1.39 -2.40 -1.30; In 1.12 -1.31 2.54; O -0.27 -0.04 3.45; In 0.32 3.48 0.10", "H's_wavenumbers_cm⁻¹": [4111, 704, 618, 554, 426, 354], "formation_energy_eV": {"r²SCAN": 0.33, "HSE06": 0.45, "DD-PBE0": 0.43, "HISS": 0.37, "HSE06, relaxed": 0.45}, "a_lower_form_one_hop_away": {"hop": "from H₂ to one H on metal and a hydroxyl", "barrier_in_r²SCAN_eV": 0.29, "formation_energy_eV": {"r²SCAN": -0.13, "HSE06": -0.2, "DD-PBE0": -0.21, "HISS": -0.41, "HSE06, relaxed": -0.19}}, "to_add_for_a_free_energy_eV": {"for its H, against 0.05 bar of H₂": {"100 °C": 0.63, "250 °C": 0.85, "400 °C": 1.07}}}], "note_on_the_runs": "A run of rough relaxations has up to four, with the time of all and the steps of the longest.", "run_times": ["rough r²SCAN relaxations of a search, in our DFT code, 11 runs (162 to 164 atoms): 42 to 500 s each on 8 vCPUs (AMD EPYC).", "relaxations with a learned potential, and not DFT (164 atoms): 7 s on one shared H100.", "r²SCAN relaxation and single point, in our DFT code, 2 runs (162 to 164 atoms): 242 to 272 s each on 8 vCPUs (AMD EPYC, Intel Xeon).", "single points in HSE06, DD-PBE0, HISS, with the search for lower states, in our DFT code, 2 runs (162 to 164 atoms): 35 to 51 s each on one H200.", "HSE06 relaxation and single point, in our DFT code, 2 runs (162 to 164 atoms): 19 to 21 s each on one H200.", "r²SCAN force constants by finite differences, in our DFT code (164 atoms): 265 s on 8 vCPUs (AMD EPYC).", "the molecule H₂ in each method, in our DFT code (2 atoms): 56 s on one H200.", "single points in r²SCAN, HSE06, DD-PBE0, HISS, with the search for lower states, in our DFT code (162 atoms): 109 s on one H200.", "single points in HSE06, with the search for lower states, in our DFT code (162 atoms): 41 s on one H200."]}